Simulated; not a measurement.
{"formula": "LaTiTaIr2", "space_group": "I-4m2", "property": "electric field gradients and quadrupole couplings", "method": {"name": "r²SCAN", "program": "dft", "known_error": "These runs use's own PAW data, which differ from the ground state's."}, "notes": ["The gradients are for atoms at rest. Vzz is the tensor's principal value of largest size. A coupling is the size of eQVzz/h, for the isotope's tabulated quadrupole moment Q (Stone, IAEA, INDC(NDS)-0833, 2021).", "Spin–orbit coupling is left out, which can move the gradients at and beside Ta and Ir. In our tests it moved some heavy elements' by next to nothing, and Bi's in Bi₂Se₃ by over half."], "caution": "Some of these results are doubtful; see the notes after them.", "values": {"sites": {"La": {"Vzz_1e21_V_per_m2": 7.13, "asymmetry": 0.0, "isotope": "139La", "quadrupole_coupling_size_MHz": 35.5, "highest_NQR_line_MHz": 7.62}, "Ti": {"Vzz_1e21_V_per_m2": 4.59, "asymmetry": 0.0, "isotope": "49Ti", "quadrupole_coupling_size_MHz": 27.4, "highest_NQR_line_MHz": 5.88}, "Ta": {"Vzz_1e21_V_per_m2": 21.4, "asymmetry": 0.0, "isotope": "181Ta", "quadrupole_coupling_size_MHz": 1638, "highest_NQR_line_MHz": 351}, "Ir": {"Vzz_1e21_V_per_m2": -23.8, "asymmetry": 0.27, "Vzz_axis": "along c (towards a neighbouring Ir)", "isotope": "191Ir", "quadrupole_coupling_size_MHz": 469, "highest_NQR_line_MHz": 237}}}, "structure": {"cell": {"a": 4.399, "c": 10.656}, "sites": [["La", "2a", 0, 0, 0], ["Ti", "2c", 0, 0.5, 0.25], ["Ta", "2d", 0, 0.5, 0.75], ["Ir", "4e", 0, 0, 0.3742]], "relaxed_in": "r²SCAN", "starting_structure": "a calculated one from the Alexandria database"}, "ground_state": {"method": "r²SCAN", "program": "dft", "energy_above_hull_meV_per_atom": 0, "magnetic_order": "none"}, "notes_on_the_results": {"notes": ["By Löwdin's projections in the DFT code, Ir's d orbitals hold 7.94 electrons, and dxy + dx²−y² − (dxz + dyz)/2 − dz² is −0.01, with z along the axis of Vzz. These counts move charge from anions to cations, so they compare only between sites with like neighbours, and to about 0.03 electron. A positive imbalance makes Vzz more positive, but uneven p orbitals, which aren't counted, often outweigh it.", "The gradient at Ir is less sure than the known error says.", "At La, Ti and Ta, a coarser mesh of k-points may change the gradient by up to a quarter, or by 0.04 × 10²¹ V/m² where it is small."]}, "run_times": {"this_property": ["r²SCAN single point with electric field gradients (5 atoms, 4,000 k-points): 2.0 min on 4 vCPUs (Intel Xeon).", "r²SCAN single point with electric field gradients on a coarser k-mesh as a check (5 atoms, 1,944 k-points): 45 s on 4 vCPUs (Intel Xeon).", "r²SCAN single point (5 atoms, 864 k-points): 25 s on 4 vCPUs (AMD EPYC).", "Together these used 13 vCPU-minutes."]}}